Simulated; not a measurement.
{"formula": "VCo5", "space_group": "Cmmm", "property": "band gap", "method": {"name": "HSE06, without phonons or spin–orbit coupling", "program": "dft", "known_error": "In our tests HSE06 closed several narrow gaps, of up to 0.3 eV, and an optical one of 0.75 eV. A zero can also be false where the real crystal has a lower symmetry."}, "notes": ["The remaining notes are on the crystal's structure and ground state.", "r²SCAN puts the magnetic metals Cr, Fe and Co too low in energy beside many of their compounds, so one that has been made can seem unstable, most of all where that element is among its competing phases.", "r²SCAN can give a metal moments that are too large, or that the real one lacks, and can choose the wrong order."], "structure": {"cell": {"a": 3.508, "b": 10.745, "c": 3.515}, "sites": [["V", "2a", 0, 0, 0], ["Co", "2c", 0.5, 0, 0.5], ["Co", "4i", 0, 0.3319, 0], ["Co", "4j", 0, 0.1697, 0.5]], "relaxed_in": "r²SCAN", "starting_structure": "a calculated one from the Alexandria database"}, "values": {"band_gap_eV": 0.0}, "ground_state": {"method": "r²SCAN", "program": "dft", "energy_above_hull_meV_per_atom": 55, "band_gap_eV": 0.0, "magnetic_order": "ferrimagnetic"}, "notes_on_the_results": {"notes": ["Neither spin has a gap at the Fermi level in HSE06."]}, "run_times": {"this_property": ["HSE06 single point with band energies (6 atoms, 288 k-points, bands at 8 k-points, spin-polarised): 51 s on 16 vCPUs (AMD EPYC).", "HSE06 single point (6 atoms, 288 k-points, spin-polarised): 30 s on 16 vCPUs (AMD EPYC).", "Together these used 22 vCPU-minutes."]}}